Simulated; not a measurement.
{"formula": "La2MgCu3Zn4", "space_group": "P-4m2", "property": "Bader charges", "method": {"name": "r²SCAN, with Bader's analysis of the density", "program": "our DFT code", "known_error": "In our tests on over 100 crystals, our DFT code's and VASP's mean charges of an element differed by 0.01 e in the median, and by about 0.3 e at most, in perchlorates, where our DFT code's match a calculation with all the electrons."}, "notes": ["Sites are numbered by element in the order of the structure's list, and are given only where an element's atoms differ by 0.05 e or more.", "A Bader charge is not an oxidation state: in a salt it's usually smaller, and in an alloy it also counts how the atoms share the space.", "Our own script averages the atoms' charges, and gives any maximum of the density on a bond between two like atoms of a non-metal or metalloid to those atoms.", "Electrons between the atoms, as in an electride, count as an atom's unless the density has a maximum there."], "values": {"mean_charges_e": {"La": 1.46, "Mg": 1.44, "Cu": -0.7, "Zn": -0.56}, "charges_of_unlike_sites_e": {"Cu1": -0.79, "Cu2": -0.66, "Zn1": -0.17, "Zn2": -0.16, "Zn3": -0.96}, "mean_basin_volumes_Å3": {"La": 23.0, "Mg": 7.3, "Cu": 19.3, "Zn": 20.1}}, "structure": {"cell": {"a": 4.12, "c": 11.294}, "sites": [["La", "2g", 0, 0.5, 0.2677], ["Mg", "1a", 0, 0, 0], ["Cu", "1b", 0.5, 0.5, 0], ["Cu", "2g", 0, 0.5, 0.6278], ["Zn", "1c", 0.5, 0.5, 0.5], ["Zn", "1d", 0, 0, 0.5], ["Zn", "2g", 0, 0.5, 0.8521]], "relaxed_in": "r²SCAN", "starting_structure": "a calculated one from the Alexandria database"}, "ground_state": {"method": "r²SCAN", "program": "our DFT code", "energy_above_hull_meV_per_atom": 70, "magnetic_order": "none"}, "run_times": {"this_property": ["Our DFT code, r²SCAN single point with Bader charges (10 atoms, 432 k-points): 48 s on 4 vCPUs (AMD EPYC)."]}}